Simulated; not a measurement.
{"formula": "Ag2PbMnF8", "space_group": "P2/m", "property": "orbital make-up of the electronic states", "method": {"name": "r²SCAN+U (U = 1.7 eV on Mn), with Löwdin's projections of the states", "program": "our DFT code", "known_error": "In our tests on eleven compounds of Cr to Ni, VASP's U, which acts on other orbitals than our DFT code's, gave the d states 1 to 9 points more of the valence edge, in one made the lowest empty state another band's, and moved the d states' centre up by up to 0.4 eV and the anion's p down by up to 0.6 in the five where those were compared, while another choice of orbitals often changes a share by 10 to 60% of itself."}, "notes": ["Our DFT code projects the states on free atoms' orbitals, made orthogonal by Löwdin's method, and our own script averages over energy, so counts and shares are approximate.", "A shell's centre is the mean energy of the middle 80% of its filled states, over all its element's atoms, and its marks are the means around their 10% and 90% points. Its count includes its share of the bonds, so a formally empty shell has one too.", "What a shell has below the lowest energy that is counted, as in the 2s bands of N, O and F, is left out, so its count can be short.", "Energies are from the valence-band top, and states are counted down to −12 eV, or −17 for Pb 6s. A shell may have gaps between its marks, so its centre is a mean and needn't be a level. Weight in a distant band can pull a mark far out, and the centre too.", "The U lowers the filled states of the shell that it acts on and raises the empty ones, so these figures depend on its size.", "The shares of the highest filled and the lowest empty state are means over any states that are degenerate with them. Those within 0.3 eV can differ, since a flatter band nearby can outweigh that state.", "The rest of the states lies in shells that aren't named, such as most elements' outer s, or in no orbital, as between the atoms. Most metals' empty p shells aren't projected on, so their neighbours' counts and shares take in part of that weight.", "These states are calculated without spin–orbit coupling, which would split Pb 6p.", "The remaining notes are on the crystal's structure and ground state.", "In our tests on five chlorides and bromides, the gap in r²SCAN with a U was up to 1.5 eV too narrow. We have tested no fluoride, whose gap may be several eV too narrow.", "r²SCAN+U can choose the wrong magnetic order, or give one to a crystal that really has none."], "structure": {"cell": {"a": 4.392, "b": 7.304, "c": 5.489, "beta": 95.32}, "sites": [["Ag", "2i", 0, 0.2604, 0], ["Pb", "1g", 0.5, 0, 0.5], ["Mn", "1h", 0.5, 0.5, 0.5], ["F", "2m", 0.0001, 0, 0.7445], ["F", "2n", 0.1535, 0.5, 0.2938], ["F", "4o", 0.3697, 0.3158, 0.6931]], "relaxed_in": "r²SCAN+U (U = 1.7 eV on Mn)", "starting_structure": "a calculated one from the Alexandria database"}, "values": {"filled_shells": {"Ag 4d": {"electrons_per_atom": 9.9, "centre_eV": -1.09, "lower_mark_eV": -2.8, "upper_mark_eV": -0.4}, "Pb 6s": {"electrons_per_atom": 1.9, "centre_eV": -5.86, "lower_mark_eV": -7.8, "upper_mark_eV": -1.7}, "Pb 6p": {"electrons_per_atom": 0.6, "centre_eV": -4.35, "lower_mark_eV": -6.0, "upper_mark_eV": -2.6}, "Mn 3d": {"electrons_per_atom": 4.6, "centre_eV": -5.59, "lower_mark_eV": -7.1, "upper_mark_eV": -2.6}, "F 2p": {"electrons_per_atom": 5.6, "centre_eV": -4.29, "lower_mark_eV": -6.4, "upper_mark_eV": -2.4}}, "shares_within_0.3_eV_of_the_valence_band_top_percent": {"Ag 4d": 73, "F 2p": 24, "Mn 3d": 1, "the rest": 1}, "shares_within_0.3_eV_of_the_conduction_band_bottom_percent": {"Mn 3d": 55, "F 2p": 34, "Ag 4d": 4, "Pb 6p": 2, "the rest": 5}, "shares_of_the_highest_filled_state_percent": {"Ag 4d": 72, "F 2p": 27, "Mn 3d": 1}, "shares_of_the_lowest_empty_state_percent": {"Mn 3d": 51, "F 2p": 31, "Ag 4d": 6, "Pb 6p": 5, "the rest": 6}}, "ground_state": {"method": "r²SCAN+U", "program": "our DFT code", "energy_above_hull_meV_per_atom": 46, "magnetic_order": "antiferromagnetic"}, "notes_on_the_results": {"notes": ["The remaining notes are on the crystal's structure and ground state.", "The crystal's relaxation began in space group P-1 with 12 atoms in the primitive cell, and ended within 0.03 Å of the higher symmetry of space group P2/m."]}, "run_times": {"this_property": ["Our DFT code, r²SCAN+U single point with density of states (24 atoms, 80 k-points, 640-point k-mesh for the density of states, spin-polarised): 3.1 min on 16 vCPUs (Intel Xeon)."]}}